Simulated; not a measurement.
{"formula": "ErYO2Br2", "space_group": "P4mm", "property": "refractive index and optical absorption", "method": {"name": "r²SCAN+rVV10 by independent particles, moved to HSE06's gap, without excitons, local fields, phonons or spin–orbit coupling", "program": "our DFT code", "known_error": "We have no test with 4f electrons held in the core, and in our tests on 54 other crystals with direct gaps over 1.2 eV, it missed the refractive index measured below the gap by 3% on average."}, "notes": ["Local fields would lower the index and the absorption most for light polarised perpendicular to its layers. In our tests on four layered semiconductors, that index less the one within the layers was 0.2 to 0.6 too high, so a large birefringence may be half the real one, and a small one many times too small or of the wrong sign. The 4f electrons of Er are held in the core, so every transition from or to them is missing, and the real crystal can absorb light below these onsets.", "The remaining notes are on the crystal's structure and ground state.", "Er is calculated as trivalent, with its 4f electrons held in the core, so their moment and levels are left out. Its PAW file is pslibrary's, regenerated with an added f projector that was set by agreement with VASP.", "The gap in r²SCAN+rVV10 is usually too narrow, but the 4f levels that are left out, above all Pr's and Tb's, can really lie inside a wide gap, and make the real one narrower still."], "structure": {"cell": {"a": 3.803, "c": 8.241}, "sites": [["Er", "1a", 0, 0, 0], ["Y", "1b", 0.5, 0.5, 0.2718], ["O", "2c", 0.5, 0, 0.1333], ["Br", "1a", 0, 0, 0.4693], ["Br", "1b", 0.5, 0.5, 0.8024]], "relaxed_in": "r²SCAN+rVV10", "starting_structure": "a calculated one from the Open Quantum Materials Database"}, "values": {"refractive_index_at_long_wavelengths": 1.98, "electronic_permittivity": 3.93, "refractive_index_at_589_nm": 2.02, "refractive_index_at_589_nm_by_polarisation": {"across c": 2.05, "along c": 1.95}, "birefringence_at_long_wavelengths": 0.095, "birefringence_at_589_nm": 0.103, "abbe_number": 38, "onset_of_direct_absorption_at_1_per_μm_eV": 6.05, "onset_above_band_gap_eV": 0.47, "onset_of_direct_absorption_at_10_per_μm_eV": 6.49, "direct_absorption_at_589_nm_per_μm": 0, "efficiency_of_an_ideal_solar_cell_0.5_μm_thick_by_direct_absorption_percent": 0.0}, "ground_state": {"method": "r²SCAN+rVV10", "program": "our DFT code", "energy_above_hull_meV_per_atom": 1, "magnetic_order_without_4f_moments": "none"}, "notes_on_the_results": {"notes": ["Every transition is moved up by 0.73 eV, which makes the least direct gap 5.58 eV, as in HSE06. That is also its band gap.", "The transition across r²SCAN+rVV10's least direct gap, at Γ, is weak: its Kane energy 2|p|²/m is 0.12 eV, as a mean over polarisations (0.00 across c and 0.35 along c). The first transition at that point whose mean Kane energy is 1 eV or more lies 0.39 eV higher.", "Direct absorption that is under 1 per μm, but can still matter in a thick piece, begins at the least direct gap of 5.58 eV.", "Some polarisation reaches 1 per μm at 5.98 eV, and at 6.07 eV all of them do, a spread of 0.09 eV. By axis, it is first reached at 6.07 eV across c and 5.98 eV along c.", "Up to 13 eV, the mean ε₂, smoothed by 0.1 eV, has peaks of 6.9 at 7.4 eV, 7.4 at 8.5 eV and 7.3 at 9.4 eV.", "The onsets share the error of HSE06's gap. In our tests on crystals other than halides to which it gave 4 to 6 eV, HSE06 missed 14 measured band gaps by 0.4 eV on average, nearly always too narrow, and 28 edges of absorption by as much, either way."]}, "run_times": {"this_property": ["Our DFT code, HSE06 single point with band energies (6 atoms, 75 k-points, bands at 4 k-points): 37 s on 16 vCPUs (Intel Xeon).", "Our DFT code, r²SCAN+rVV10 single point with independent-particle optics (6 atoms, 128 k-points, 58 bands, k·p interpolation between the k-points): 34 s on 4 vCPUs (Intel Xeon).", "Our DFT code, r²SCAN+rVV10 single point with independent-particle optics (6 atoms, 128 k-points, 1 k-point for the optics, 25 empty bands): 16 s on 4 vCPUs (Intel Xeon).", "Together these used 13 vCPU-minutes."]}}